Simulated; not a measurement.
{"formula": "BaBi2S4", "space_group": "Cc", "property": "band gap under pressure", "method": {"name": "r²SCAN+rVV10, from cells of slightly less and more volume with the shape and atoms relaxed, at 0 K", "program": "dft", "known_error": "In our tests of r²SCAN on nine mostly stiff crystals without moments, the gap's dE/d ln V was on average 1.0 eV from the measured one and its dE/dP 7 meV per GPa, though a soft crystal's error per GPa can be many times that."}, "notes": ["The slopes leave out spin–orbit coupling, which can change them.", "The remaining notes are on the crystal's structure and ground state.", "Without spin–orbit coupling, the gap in r²SCAN+rVV10 of a compound of Pb, Bi or Po can be far wider than the real one, as it is in PbTe and Bi₂Te₃.", "With spin–orbit coupling a gap in r²SCAN+rVV10 is usually too narrow, so it needn't be nearer the real one than the gap without."], "caution": "Some of these results are doubtful; see the notes after them.", "structure": {"cell": {"a": 8.977, "b": 12.943, "c": 7.964, "beta": 125.48}, "sites": [["Ba", "4a", 0, 0.1277, 0], ["Bi", "4a", 0.0405, 0.481, 0.8421], ["Bi", "4a", 0.2164, 0.2188, 0.7022], ["S", "4a", 0.0408, 0.3279, 0.2348], ["S", "4a", 0.2524, 0.0234, 0.8577], ["S", "4a", 0.2873, 0.4406, 0.714], ["S", "4a", 0.3497, 0.2642, 0.0832]], "relaxed_in": "r²SCAN+rVV10", "starting_structure": "a calculated one from the Alexandria database"}, "values": {"gap_slope_with_pressure_meV_per_GPa": 16.3, "gap_slope_with_log_volume_eV": -0.46, "least_direct_gap_slope_with_log_volume_eV": -0.45, "hydrostatic_bulk_modulus_GPa": 27.9}, "ground_state": {"method": "r²SCAN+rVV10", "program": "dft", "energy_above_hull_meV_per_atom": 56, "band_gap_eV": 2.11, "band_gap_with_spin_orbit_eV": 1.62, "magnetic_order": "none"}, "notes_on_the_results": {"notes": ["With 2% less and more volume (steps of 0.02 in ln V), and the shape and atoms relaxed, the pressure changes by +0.61 and −0.51 GPa, which is a bulk modulus of 27.9 GPa. Each 1% of volume changes a by 0.32%, b by 0.24% and c by 0.49%, and the angles too.", "The r²SCAN+rVV10 gap changes by +10 meV when squeezed and by −8 meV when stretched, so dE/d ln V is −0.46 eV and dE/dP is 16.3 meV per GPa.", "The gap stays direct, so the least direct gap has nearly the same slope.", "A slope of under 1 eV in the volume is within the method's error, so even its sign is unsure.", "The remaining notes are on the crystal's structure and ground state.", "The crystal's relaxation moved far from the starting structure.", "The crystal lies 56 meV per atom above another structure of this formula, one from the Materials Project in space group P-6."]}, "run_times": {"this_property": ["r²SCAN+rVV10 relaxation in a fixed cell, 9 runs (14 atoms, 96 k-points): from 34 s (5 steps) to 53 s (6 steps) on 16 vCPUs (Intel Xeon), summing to 7.0 min.", "r²SCAN+rVV10 single point with band energies, 3 runs (14 atoms, 3×3×3 k-mesh, bands at 51 k-points): 8 to 13 s each on 16 vCPUs, summing to 29 s.", "Together these used 2.0 vCPU-hours."]}}